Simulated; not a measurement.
{"formula": "Rh5CuIn6", "space_group": "P2/m", "property": "orbital make-up of the electronic states", "method": {"name": "r²SCAN, with Löwdin's projections of the states", "program": "our DFT code", "known_error": "In our tests on 61 crystals, our DFT code and VASP agreed within 0.05 eV on a centre and 1 point on a share nine times in ten, but another choice of orbitals often changes a share by 10 to 60% of itself, and typically moves a centre by 0.1 eV, or by 0.3 for an early metal's d and 0.7 for a metal's p."}, "notes": ["Our DFT code projects the states on free atoms' orbitals, made orthogonal by Löwdin's method, and our own script averages over energy, so counts and shares are approximate.", "A shell's centre is the mean energy of the middle 80% of its filled states, over all its element's atoms, and its marks are the means around their 10% and 90% points. Its count includes its share of the bonds, so a formally empty shell has one too.", "Energies are from the Fermi level, and states are counted down to −12 eV, or −17 for In 5s and In 5p. A shell may have gaps between its marks, so its centre is a mean and needn't be a level. Weight in a distant band can pull a mark far out, and the centre too.", "Densities of states are of both spins, and are converged to about 5%, except beside narrow peaks and in dips. Those at the Fermi level are averaged over about 0.1 eV, so beside a steep edge they take in its tail.", "The rest of the states lies in shells that aren't named, such as most elements' outer s, or in no orbital, as between the atoms. Most metals' empty p shells aren't projected on, so their neighbours' counts and shares take in part of that weight.", "These states are calculated without spin–orbit coupling, which would split In 5p."], "values": {"filled_shells": {"Rh 4d": {"electrons_per_atom": 8.5, "centre_eV": -2.48, "lower_mark_eV": -4.5, "upper_mark_eV": -1.2}, "Cu 3d": {"electrons_per_atom": 9.8, "centre_eV": -3.45, "lower_mark_eV": -4.3, "upper_mark_eV": -2.5}, "In 5s": {"electrons_per_atom": 1.0, "centre_eV": -6.95, "lower_mark_eV": -9.3, "upper_mark_eV": -4.0}, "In 5p": {"electrons_per_atom": 2.1, "centre_eV": -4.18, "lower_mark_eV": -7.9, "upper_mark_eV": -1.2}}, "states_at_the_fermi_level_per_eV_per_atom": 0.4, "mean_states_per_eV_per_atom_in_ranges_from_the_fermi_level": {"−1.5 to 0 eV": 0.52, "−0.3 to 0 eV": 0.35, "0 to 0.3 eV": 0.43, "0 to 1.5 eV": 0.39}, "shares_at_the_fermi_level_percent": {"Rh 4d": 59, "In 5p": 28, "In 5s": 3, "Cu 3d": 2, "the rest": 7}, "states_at_the_fermi_level_per_eV_per_atom_of_its_element": {"Rh 4d": 0.57, "Cu 3d": 0.099, "In 5s": 0.028, "In 5p": 0.22}}, "structure": {"cell": {"a": 4.619, "b": 6.203, "c": 7.103, "beta": 103.34}, "sites": [["Rh", "1a", 0, 0, 0], ["Rh", "2m", 0.3241, 0, 0.6702], ["Rh", "2n", 0.3122, 0.5, 0.6729], ["Cu", "1b", 0, 0.5, 0], ["In", "2j", 0.5, 0.2494, 0], ["In", "4o", 0.1808, 0.2494, 0.3365]], "relaxed_in": "r²SCAN", "starting_structure": "a calculated one from the Alexandria database"}, "ground_state": {"method": "r²SCAN", "program": "our DFT code", "energy_above_hull_meV_per_atom": 58, "magnetic_order": "none"}, "notes_on_the_results": {"notes": ["Within 1.5 eV of the Fermi level the density of states, per eV and atom and averaged over about 0.1 eV, is highest (1.63) at the lower end of that range. Within 1.5 eV of the Fermi level it is lowest (0.25) at the upper end of that range."]}, "run_times": {"this_property": ["Our DFT code, r²SCAN single point with density of states (12 atoms, 240 k-points, 1,650-point k-mesh for the density of states): 2.0 min on 16 vCPUs (Intel Xeon)."]}}